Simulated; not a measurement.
{"formula": "Sc4NiPdCu2", "space_group": "R-3m", "property": "optical response and colour of a metal", "method": {"name": "r²SCAN", "program": "dft", "known_error": "In our tests on 21 metals, its reflectance near 633 nm missed the measured one by 4 percentage points in the median, but by 19 to 28 in copper, TiN and AuAl₂, and in an earlier test by 38 in VN."}, "notes": ["The spectrum is that of independent particles, without local fields or spin–orbit coupling. The free electrons' damping isn't calculated, but taken as 0.1 eV. The transitions between bands are smeared by 0.1 eV, and their lifetimes, which would smooth peaks and dips, are left out.", "A reflectance is a flat surface's at normal incidence, and the colour is that of its mirror reflection in daylight. They and ε are means over polarisations. The film is free-standing and has that mean ε, and the sunlight is AM1.5G. The sphere is far smaller than the wavelength, and a value for a range is a mean over photon energy. The dip is the lowest clear local minimum from 390 to 750 nm, and its place is only rough.", "r²SCAN puts the filled d bands of Cu too high, so any transitions from them begin too low, in a true metal by some tenths of an eV.", "The lowest plasmon is taken as the first energy at which ε₁ rises through zero with an ε₂ under 2, or under 5 if that zero is sharp. The strongest peak of energy loss can lie far higher. Over 8 eV ε₁ often grazes zero, so the plasmon can be many eV wide, and another zero could have counted. Its energy hasn't been tested against measurement."], "values": {"unscreened_plasma_energy_of_free_electrons_eV": 5.45, "least_unscreened_plasma_energy_over_polarisations_eV": 5.35, "polarisation_of_plasmon_and_onset": "none, as they are those of the mean ε", "lowest_plasmon_eV": 12.91, "interband_onset_eV": null, "reflectance_percent": {"450 nm": 30, "550 nm": 37, "633 nm": 44, "650 nm": 46}, "permittivity_at_633_nm": {"ε1": -2.1, "ε2": 7.0}, "dip_in_reflectance": {"wavelength_nm": 430, "reflectance_percent": 29}, "interband_ε2": {"0.5 eV": 47, "0.75 eV": 16, "1 eV": 12, "1.25 eV": 6.1, "1.5 eV": 5.0, "2 eV": 6.6, "3 eV": 7.0, "5 eV": 9.5}, "plasmonic_quality_−ε1/ε2_at_633_nm": 0.31, "colour_CIELAB": {"L*": 67, "a*": 3, "b*": 10, "C*": 10}, "sunlight_absorbed_by_an_opaque_piece_percent": 40, "daylight_through_a_10_nm_film_percent": 51, "width_of_hyperbolic_range_eV": 0.0, "absorption_of_a_small_sphere_in_water_um2_per_um3": {"400 to 700 nm": 26, "700 to 1350 nm": 9.4}, "mean_interband_ε2_from_800_to_2500_nm": 13}, "structure": {"cell": {"a": 4.566, "c": 22.356}, "sites": [["Sc", "6c", 0, 0, 0.122], ["Sc", "6c", 0, 0, 0.3723], ["Ni", "3a", 0, 0, 0], ["Pd", "3b", 0, 0, 0.5], ["Cu", "6c", 0, 0, 0.2496]], "relaxed_in": "r²SCAN", "starting_structure": "a calculated one from the Alexandria database"}, "ground_state": {"method": "r²SCAN", "program": "dft", "energy_above_hull_meV_per_atom": 4, "magnetic_order": "none"}, "notes_on_the_results": {"notes": ["The free electrons' plasma energy is 5.45 eV (5.5 across c and 5.3 along c). The mean ε₁ first rises through zero at 2.20 eV, but with an ε₂ of 7.3 that is too damped to count as a plasmon. The lowest zero that is sharp, or has little loss, is the plasmon at 12.91 eV.", "Up to 8 eV, the mean ε₂ of the transitions between bands has a local peak of 12 at 3.9 eV. It is already over 1 at 0.3 eV, the lowest energy that is looked at, so no onset is given. A clear window, in which it stays under 1 just above the plasmon, is looked for only where the plasmon lies under 5 eV.", "Between 0.5 and 5 eV, a small sphere of it in water absorbs with its most prominent peak at 2.01 eV, where its cross-section for each volume is 29 μm² per μm³ and ε is −2.0 + 6.7i for the polarisation that absorbs most. By 5 eV that cross-section has risen further, to 50. The sphere's plasmon needs ε₁ near −3.5 and a small ε₂.", "From 4.95 eV to 5.01 eV, ε₁ is negative for one polarisation and positive for another. But to count as hyperbolic it has to be larger in size than ε₂ in both, and no such range is 0.05 eV wide. Within that stretch it comes nearest at 4.99 eV, where ε is −0.17 + 9.3i across c and 0.19 + 9.9i along c."]}, "run_times": {"this_property": ["r²SCAN single point with independent-particle optics (8 atoms, 500 k-points, 131 bands, k·p interpolation between the k-points): 97 s on 4 vCPUs (AMD EPYC)."]}}